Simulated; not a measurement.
{"formula": "Y2Ag2US6", "space_group": "C2/m", "property": "effective masses", "method": {"name": "r²SCAN without spin–orbit coupling or phonons, as the bare bands' conductivity masses, averaged over each edge's carriers at 300 K", "program": "The DFT code and BoltzTraP2 26.3.1"}, "notes": ["A carrier's mass is the harmonic mean over directions.", "The distance to the next band is the least at one k-point, among the states within 0.1 eV of the edge.", "A density-of-states mass is that of one band with both spins which would hold as many carriers.", "The moments are held in their order, which a real crystal may have lost at 300 K. Another order, even of nearly the same energy, can halve or double a heavy mass.", "In reality an actinide's 5f bands are much changed by spin–orbit coupling and by correlation, which are left out, so the figures for any edge that is made of them are only a rough guide.", "Coordinates of k are in the reciprocal axes of the conventional cell.", "The remaining notes are on the crystal's structure and ground state.", "A partly filled 5f shell has several states in r²SCAN, and a calculation can end in one that is up to 0.1 eV per atom above the lowest, with another gap and another ranking of the magnetic orders. An order of the 5f electrons can distort a crystal far more here than it really does: in our tests it strained a cubic one by 3.5%.", "The ground state's moments on uranium are the spins alone, without the orbital moments that spin–orbit coupling brings. The real moments on uranium, and their order, may be quite different, or they may vanish.", "r²SCAN puts the filled 5f levels of uranium too high and the empty ones too low, so the real gap may be much wider than r²SCAN's.", "r²SCAN can choose the wrong magnetic order, or give one to a crystal that really has none."], "caution": "Some of these results are doubtful; see the notes after them.", "values": {"electron_mass_mₑ": 3.1, "electron_masses_by_direction_mₑ": {"along b": 1.9, "along a": 2.6, "normal to the ab plane": 22}, "electron_density_of_states_mass_mₑ": 3.2, "effective_density_of_conduction_states_at_300_K_per_cm3": 1.4e+20, "conduction_bottom_at": "zone-boundary point k = (0.5, 0.5, 0.5)", "distance_to_the_next_conduction_band_of_its_spin_eV": 0.23, "distance_to_the_conduction_bottom_of_the_other_spin_eV": 0.48, "hole_mass_mₑ": 8.0, "hole_masses_by_direction_mₑ": {"at 2° from a": 4.9, "at 2° from the normal to the ab plane": 10, "along b": 14}, "hole_density_of_states_mass_mₑ": 4.7, "effective_density_of_valence_states_at_300_K_per_cm3": 2.5e+20, "valence_top_at": "near k = (0.56, 0.01, −0.35)", "distance_to_the_next_valence_band_of_its_spin_eV": 0.05, "distance_to_the_valence_top_of_the_other_spin_eV": 1.14}, "structure": {"cell": {"a": 7.014, "b": 12.112, "c": 6.529, "beta": 85.15}, "sites": [["Ag", "4i", -0.2258, 0, 0.0576], ["Y", "4h", 0, 0.3305, 0.5], ["U", "2c", 0, 0, 0.5], ["S", "4i", 0.3558, 0, 0.281], ["S", "8j", 0.1488, 0.1639, 0.7211]], "relaxed_in": "r²SCAN", "starting_structure": "a calculated one from the Alexandria database"}, "ground_state": {"method": "r²SCAN", "program": "dft", "energy_above_hull_meV_per_atom": 18, "magnetic_order": "ferromagnetic", "kind_of_order_is_decided_in_this_method": false}, "notes_on_the_results": {"notes": ["The gap of these bands, 0.79 eV, is well under HSE06's, 2.42, so their edges may be other states than the real ones, or have other shapes.", "The remaining notes are on the crystal's structure and ground state.", "The magnetic order is undecided, since the lowest states are too close to rank with confidence."], "on_the_method": {"known_error": "We have no test on magnets or on bands as narrow as its electrons' and holes', whose masses depend strongly on the functional, and whose real carriers often hop as small polarons."}}, "run_times": {"this_property": ["r²SCAN single point with band energies, 6 runs (11 atoms, 150 k-points, spin-polarised): from 22 s (bands at 14 k-points) to 42 s (bands at 110 k-points) on 16 vCPUs (Intel Xeon), summing to 3.3 min.", "BoltzTraP2, band interpolation and Boltzmann transport (11 atoms, 6 bands, 384 irreducible k-points): 7 s on 4 vCPUs (AMD EPYC).", "Together these used 53 vCPU-minutes."]}}